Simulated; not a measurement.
{"formula": "Ag3NSeO3", "space_group": "R3c", "property": "Raman spectrum", "method": {"name": "harmonic modes at Γ, from force constants, Born charges and Raman tensors by perturbation theory in r²SCAN, with Placzek's formula for a powder's areas at 532 nm and 300 K, off resonance", "program": "The DFT code, with our own scripts for the modes, their symmetries and their areas", "known_error": "In our tests on 40 insulators, half of 110 measured Raman lines were met within 1.4%, and nine in ten within 7%; the line of largest area was the one that is measured strongest in 8 of 10 crystals (whose spectra we took from memory), and no efficiency was set against a measured one."}, "notes": ["Strongest means of largest area. Widths aren't calculated, and a narrow line may stand taller.", "Only a few kinds of bond are examined in naming a mode's motion, so it may also stretch others.", "Stability away from Γ wasn't calculated.", "The remaining notes are on the crystal's structure and ground state.", "r²SCAN puts Cu's and Ag's filled d levels too high, so such a compound's gap is typically 0.8 to 1.5 eV too narrow, and can close."], "caution": "Some of these results are doubtful; see the notes after them.", "structure": {"cell": {"a": 8.462, "c": 11.555}, "sites": [["Ag", "18b", 0.0609, 0.2614, 0], ["N", "6a", 0, 0, 0.068], ["Se", "6a", 0, 0, 0.2174], ["O", "18b", 0.0733, 0.2086, 0.2726]], "relaxed_in": "r²SCAN", "starting_structure": "a measured one from the Crystallography Open Database"}, "values": {"lines_allowed_by_symmetry": 22, "strongest_line_cm-1": 734, "strongest_line_percent_of_area": 31, "strongest_line_efficiency_1e-9_per_cm_per_sr": 1600, "total_efficiency_1e-9_per_cm_per_sr": 5100, "lines": [{"frequency_cm-1": 47, "symmetry": "A1", "area_percent_of_strongest": null, "kinetic_energy_and_motion": "Ag 99%"}, {"frequency_cm-1": 50, "symmetry": "E", "area_percent_of_strongest": "<1", "kinetic_energy_and_motion": "Ag 99%"}, {"frequency_cm-1": 57, "symmetry": "E", "area_percent_of_strongest": 10, "kinetic_energy_and_motion": "Ag 97%"}, {"frequency_cm-1": 60, "symmetry": "E", "area_percent_of_strongest": 13, "kinetic_energy_and_motion": "Ag 78%"}, {"frequency_cm-1": 65, "symmetry": "E", "area_percent_of_strongest": 4, "kinetic_energy_and_motion": "Ag 82%"}, {"frequency_cm-1": 72, "symmetry": "E", "area_percent_of_strongest": 16, "kinetic_energy_and_motion": "Ag 84%"}, {"frequency_cm-1": 80, "symmetry": "A1", "area_percent_of_strongest": 7, "kinetic_energy_and_motion": "Ag 70%, Se 16%"}, {"frequency_cm-1": 134, "symmetry": "E", "area_percent_of_strongest": 3, "kinetic_energy_and_motion": "O 80%; turns NSeO₃ groups"}, {"frequency_cm-1": 147, "symmetry": "A1", "area_percent_of_strongest": 13, "kinetic_energy_and_motion": "O 57%, Ag 30%"}, {"frequency_cm-1": 156, "symmetry": "E", "area_percent_of_strongest": 12, "kinetic_energy_and_motion": "O 66%, Ag 19%"}, {"frequency_cm-1": 230, "symmetry": "E", "area_percent_of_strongest": 4, "kinetic_energy_and_motion": "O 38%, Se 35%, Ag 25%"}, {"frequency_cm-1": 233, "symmetry": "E", "area_percent_of_strongest": 4, "kinetic_energy_and_motion": "O 39%, Se 37%, Ag 24%"}, {"frequency_cm-1": 294, "symmetry": "A1", "area_percent_of_strongest": 5, "kinetic_energy_and_motion": "O 64%, Ag 29%; turns NSeO₃ groups"}, {"frequency_cm-1": 356, "symmetry": "A1", "area_percent_of_strongest": 16, "kinetic_energy_and_motion": "O 61%, Se 33%; bends NSeO₃ groups"}, {"frequency_cm-1": 389, "symmetry": "E", "area_percent_of_strongest": 10, "kinetic_energy_and_motion": "O 77%, N 16%; bends NSeO₃ groups"}, {"frequency_cm-1": 416, "symmetry": "E", "area_percent_of_strongest": 7, "kinetic_energy_and_motion": "O 82%; bends NSeO₃ groups"}, {"frequency_cm-1": 495, "symmetry": "E", "area_percent_of_strongest": 9, "kinetic_energy_and_motion": "N 76%; bends NSeO₃ groups"}, {"frequency_cm-1": 503, "symmetry": "E", "area_percent_of_strongest": 2, "kinetic_energy_and_motion": "N 75%, O 17%; bends NSeO₃ groups"}, {"frequency_cm-1": 734, "symmetry": "A1", "area_percent_of_strongest": 100, "kinetic_energy_and_motion": "N 88%; stretches N–Se"}, {"frequency_cm-1": 754, "symmetry": "A1", "area_percent_of_strongest": 66, "kinetic_energy_and_motion": "O 94%; stretches Se–O symmetrically"}, {"frequency_cm-1": 756, "symmetry": "E", "area_percent_of_strongest": 22, "kinetic_energy_and_motion": "O 80%, Se 20%; stretches Se–O antisymmetrically"}, {"frequency_cm-1": 771, "symmetry": "E", "area_percent_of_strongest": 1, "kinetic_energy_and_motion": "O 79%, Se 21%; stretches Se–O antisymmetrically"}], "optical_modes_by_where_symmetry_allows_them": {"Raman and infrared": "7A1 + 15E", "neither Raman nor infrared": "8A2"}, "mean_electronic_permittivity": 5.13}, "ground_state": {"method": "r²SCAN", "program": "dft", "energy_above_hull_meV_per_atom": 327, "magnetic_order": "none"}, "notes_on_the_results": {"notes": ["Its lines under 50 cm⁻¹ aren't counted among the strongest, in the shares or in the efficiencies. They lie close to the laser's own line, and their areas go nearly as the inverse square of an unsure frequency. As calculated, and in percent of the strongest line above 50 cm⁻¹, the area is 16 at 47 cm⁻¹.", "The line at 754 cm⁻¹ is 66% as strong as the strongest, so the calculation's error could make them change places.", "In the vibration at 734 cm⁻¹, with the largest move of an atom taken as 0.1 Å, the first-order changes of length include +0.12 Å for N–Se (1.73 Å long) and −0.04 Å for Ag–N (2.15 Å long).", "With a least direct gap of only 1.05 eV in r²SCAN, the Raman strengths are rough, and in our test a gap of 1.2 eV gave ZnO the wrong strongest line. They grow fast as a gap narrows, so any error in the gap shows in them, and a laser of 2.33 eV that is near the real gap, or above it, gives other strengths, by resonance.", "Polar modes are given at their transverse frequencies, with only the Raman area that is scattered within about 15 cm⁻¹ of those. Their longitudinal and oblique waves scatter at other frequencies, up to 794 cm⁻¹, and are left out of the lines, the total and the shares."]}, "run_times": {"this_property": ["r²SCAN DFPT Γ-point phonons, permittivity and Born charges with their ground state (16 atoms, 108 k-points, further k-points of its own for the field's response): 1.9 min on 16 vCPUs (AMD EPYC).", "r²SCAN DFPT Raman tensors and χ⁽²⁾ with their ground state (16 atoms, 4×4×4 k-mesh, 6×6×6 k-mesh for the density and further k-points of its own for the field's response): 4.6 min on 16 vCPUs (AMD EPYC).", "Together these used 1.7 vCPU-hours."]}}